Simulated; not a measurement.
{"material": "amorphous Ti₀.₉Ta₀.₁O₂.₀₅ on 3C-SiC", "family": "amorphous insulators on silicon, germanium and other cubic channels", "design": {"channel": "3C-SiC", "host": "Ti", "guest": "Ta", "share": 0.1, "nitrogen": 0}, "what": "one periodic stack of amorphous Ti₀.₉Ta₀.₁O₂.₀₅ and 3C-SiC(001), with two interfaces", "formula": "Ta2Ti22C60O69Si70", "method": "A stack is periodic, with two abrupt interfaces on 3C-SiC(001), and has no native oxide, interlayer, hydrogen or fixed charge. Both of the channel's faces end in Si. The insulator has just enough extra anions to take the electrons of the faces' cut bonds. The insulator was melted and quenched between the faces by the learned potential PET-MAD, with every mass set to 25 u, under restraints that keep the channel whole, its back bonds free of anions, the anions apart and the film unpolarised. Then r²SCAN relaxed it for up to about eight steps at one k-point, with the channel's inner planes held, and lined up the two sides by the potentials at their atoms. The insulator's edges are medians over 6 cells of the glass alone, which PET-MAD quenched and r²SCAN relaxed. They are from PBE0 with 1/ε∞ of exact exchange, in one snapshot of PET-MAD's zero-point and 300 K vibrations. The channel's edges are HSE06's at r²SCAN's lattice, with the valence edge raised as spin–orbit coupling raises r²SCAN's. The code is our DFT code, but for the channel's lattice and spin–orbit shift and the glass's ε∞, which are VASP's.", "check_against_measurements": {"summary": "This method failed its check, against internal photoemission from one group on 12 channels and photoemission from seven groups on silicon. Between channels, a change in the insulator's conduction edge over the channel's valence edge was 0.68 eV off (root mean square), where 0.5 was allowed and predicting no change gives 0.70. A change of insulator was 0.69 eV off for electrons, against 0.64, and 0.87 for holes, against 0.92. Without silica, both were about twice as far off as predicting no change. Against internal photoemission, the conduction edges of insulators other than silica lay 0.5 eV too low on silicon, on average, and 0.5 eV too high on germanium. Barriers for holes were 0.7 eV too high on average, and Al₂O₃'s and HfO₂'s on silicon 0.9 to 2.3 eV too high. Nine of the alloy channels weren't compared, SiGe among them. The channel's gap, which the barrier for electrons subtracts, is unchecked, as are the density, the permittivity and the bonds.", "properties": {}}, "caveats": ["The potential feels no long-range field, and it sets where the ions near the interface end up, and so the interface's dipole. Melting eight pairs again in r²SCAN moved their mean barriers by up to 0.7 eV, and the standard errors leave that out.", "A stack has a gap if r²SCAN gives it over 0.3 eV at its one k-point. The others are averaged in, and the mean is unsound if they are the majority.", "By our own rule, a cell is partly crystallised if its cations' strongest Bragg peak is over half a perfect crystal's. Glassy ones have 0.15 to 0.4 of it, and some lie between.", "The hybrid's gaps of these glasses can miss those of real films by about 2 eV either way. Silica's is 9.9 eV against a measured 8.9 (Afanas'ev and Stesmans, 2000)."], "this_stack": {"electron_barrier_ev": 1.107, "hole_barrier_ev": 1.324, "r2scan_gap_at_one_k_point_ev": 2.392}, "mean_of_all_stacks": {"electron_barrier_ev": 0.853, "hole_barrier_ev": 1.579, "percent_with_a_gap": 100.0}, "partly_crystallised": false, "strongest_bragg_peak_of_the_cations": 0.361, "mean_atom_of_the_channel_faces": {"bonds_to_insulator_anions": 2.0, "bonds_to_insulator_cations": 0.0, "bonds_along_the_face": 0.0, "share_with_under_four_bonds": 0.0}, "largest_force_left_ev_angstrom": 0.044, "quench_ps": 14.7, "structure_from_learned_potential": {"lattice_angstrom": [[8.708, 4.354, 0.0], [-4.354, 8.708, 0.0], [0.0, 0.0, 29.134]], "sites_fractional": [["Si", 0.001, 0.0013, 0.447], ["Si", 0.2981, 0.1003, 0.447], ["Si", 0.1805, 0.3937, 0.445], ["Si", 0.4603, 0.5032, 0.4539], ["Si", 0.4073, 0.8033, 0.4467], ["Si", 0.7034, 0.9023, 0.4473], ["Si", 0.5956, 0.2011, 0.4479], ["Si", 0.8921, 0.2988, 0.4469], ["Si", 0.8345, 0.6082, 0.4501], ["Si", 0.1183, 0.7066, 0.4449], ["C", 0.2446, 0.2474, 0.41], ["C", 0.3517, 0.9516, 0.4107], ["C", 0.448, 0.6493, 0.4113], ["C", 0.5441, 0.3582, 0.4153], ["C", 0.6496, 0.052, 0.411], ["C", 0.7553, 0.748, 0.4129], ["C", 0.8509, 0.4535, 0.4116], ["C", 0.9476, 0.1503, 0.4107], ["C", 0.0547, 0.8534, 0.41], ["C", 0.1499, 0.5502, 0.4091], ["Si", 0.0972, 0.1984, 0.3728], ["Si", 0.2026, 0.9019, 0.3728], ["Si", 0.3007, 0.5997, 0.3726], ["Si", 0.3979, 0.3015, 0.3744], ["Si", 0.5008, 0.0008, 0.3734], ["Si", 0.6021, 0.697, 0.3749], ["Si", 0.6967, 0.4044, 0.3755], ["Si", 0.7989, 0.1003, 0.3734], ["Si", 0.9025, 0.8007, 0.3735], ["Si", 0.9993, 0.5005, 0.3726], ["C", 0.15, 0.05, 0.3363], ["C", 0.45, 0.15, 0.3363], ["C", 0.35, 0.45, 0.3363], ["C", 0.65, 0.55, 0.3363], ["C", 0.55, 0.85, 0.3363], ["C", 0.85, 0.95, 0.3363], ["C", 0.75, 0.25, 0.3363], ["C", 0.05, 0.35, 0.3363], ["C", 0.95, 0.65, 0.3363], ["C", 0.25, 0.75, 0.3363], ["Si", 0.0, 0.0, 0.2989], ["Si", 0.3, 0.1, 0.2989], ["Si", 0.2, 0.4, 0.2989], ["Si", 0.5, 0.5, 0.2989], ["Si", 0.4, 0.8, 0.2989], ["Si", 0.7, 0.9, 0.2989], ["Si", 0.6, 0.2, 0.2989], ["Si", 0.9, 0.3, 0.2989], ["Si", 0.8, 0.6, 0.2989], ["Si", 0.1, 0.7, 0.2989], ["C", 0.25, 0.25, 0.2615], ["C", 0.35, 0.95, 0.2615], ["C", 0.45, 0.65, 0.2615], ["C", 0.55, 0.35, 0.2615], ["C", 0.65, 0.05, 0.2615], ["C", 0.75, 0.75, 0.2615], ["C", 0.85, 0.45, 0.2615], ["C", 0.95, 0.15, 0.2615], ["C", 0.05, 0.85, 0.2615], ["C", 0.15, 0.55, 0.2615], ["Si", 0.1, 0.2, 0.2242], ["Si", 0.2, 0.9, 0.2242], ["Si", 0.3, 0.6, 0.2242], ["Si", 0.4, 0.3, 0.2242], ["Si", 0.5, 1.0, 0.2242], ["Si", 0.6, 0.7, 0.2242], ["Si", 0.7, 0.4, 0.2242], ["Si", 0.8, 0.1, 0.2242], ["Si", 0.9, 0.8, 0.2242], ["Si", 1.0, 0.5, 0.2242], ["C", 0.15, 0.05, 0.1868], ["C", 0.45, 0.15, 0.1868], ["C", 0.35, 0.45, 0.1868], ["C", 0.65, 0.55, 0.1868], ["C", 0.55, 0.85, 0.1868], ["C", 0.85, 0.95, 0.1868], ["C", 0.75, 0.25, 0.1868], ["C", 0.05, 0.35, 0.1868], ["C", 0.95, 0.65, 0.1868], ["C", 0.25, 0.75, 0.1868], ["Si", 0.0, 0.0, 0.1495], ["Si", 0.3, 0.1, 0.1495], ["Si", 0.2, 0.4, 0.1495], ["Si", 0.5, 0.5, 0.1495], ["Si", 0.4, 0.8, 0.1495], ["Si", 0.7, 0.9, 0.1495], ["Si", 0.6, 0.2, 0.1495], ["Si", 0.9, 0.3, 0.1495], ["Si", 0.8, 0.6, 0.1495], ["Si", 0.1, 0.7, 0.1495], ["C", 0.25, 0.25, 0.1121], ["C", 0.35, 0.95, 0.1121], ["C", 0.45, 0.65, 0.1121], ["C", 0.55, 0.35, 0.1121], ["C", 0.65, 0.05, 0.1121], ["C", 0.75, 0.75, 0.1121], ["C", 0.85, 0.45, 0.1121], ["C", 0.95, 0.15, 0.1121], ["C", 0.05, 0.85, 0.1121], ["C", 0.15, 0.55, 0.1121], ["Si", 0.1023, 0.2025, 0.0744], ["Si", 0.1993, 0.9031, 0.0764], ["Si", 0.2968, 0.6007, 0.0751], ["Si", 0.3975, 0.2999, 0.0713], ["Si", 0.4996, 0.0019, 0.0743], ["Si", 0.5993, 0.695, 0.0748], ["Si", 0.6956, 0.3963, 0.0731], ["Si", 0.8001, 0.0979, 0.0757], ["Si", 0.8995, 0.7999, 0.0759], ["Si", 0.9992, 0.502, 0.0754], ["C", 0.1513, 0.0502, 0.0384], ["C", 0.448, 0.1485, 0.032], ["C", 0.3373, 0.4539, 0.0345], ["C", 0.6404, 0.5429, 0.0338], ["C", 0.5526, 0.8479, 0.0403], ["C", 0.851, 0.9481, 0.0387], ["C", 0.7488, 0.2422, 0.0377], ["C", 0.0489, 0.3544, 0.0372], ["C", 0.9471, 0.6518, 0.0379], ["C", 0.247, 0.7543, 0.0397], ["Si", 0.9994, 0.0045, 0.0036], ["Si", 0.2956, 0.0773, 0.9951], ["Si", 0.1789, 0.4275, 0.9959], ["Si", 0.4737, 0.5163, 0.9939], ["Si", 0.4015, 0.8024, 0.0053], ["Si", 0.7033, 0.8862, 0.0029], ["Si", 0.6128, 0.1741, 0.9963], ["Si", 0.8966, 0.3003, 0.0031], ["Si", 0.7972, 0.5952, 0.0008], ["Si", 0.0935, 0.7214, 0.0034], ["Ti", 0.4602, 0.607, 0.563], ["O", 0.1892, 0.4567, 0.7952], ["O", 0.8938, 0.1419, 0.8915], ["O", 0.1263, 0.4951, 0.6624], ["O", 0.1309, 0.365, 0.9458], ["Ti", 0.803, 0.6138, 0.5565], ["O", 0.6909, 0.4719, 0.7119], ["O", 0.9315, 0.6758, 0.7192], ["Ti", 0.2308, 0.674, 0.809], ["Ti", 0.3688, 0.8884, 0.6314], ["O", 0.7971, 0.7941, 0.5636], ["O", 0.9793, 0.1583, 0.7997], ["Ti", 0.9139, 0.2681, 0.6883], ["O", 0.0458, 0.8621, 0.9751], ["O", 0.5068, 0.4168, 0.7839], ["O", 0.1273, 0.6454, 0.8628], ["O", 0.0381, 0.348, 0.473], ["O", 0.7606, 0.5651, 0.4972], ["O", 0.1496, 0.0506, 0.4731], ["O", 0.1348, 0.3043, 0.5815], ["Ti", 0.1646, 0.4727, 0.7241], ["O", 0.6581, 0.0226, 0.9742], ["O", 0.8511, 0.4461, 0.9771], ["O", 0.4063, 0.6469, 0.8259], ["Ti", 0.1283, 0.4797, 0.5995], ["Ti", 0.7472, 0.667, 0.7139], ["O", 0.2689, 0.1586, 0.7873], ["O", 0.9137, 0.5976, 0.9079], ["O", 0.4893, 0.9443, 0.6727], ["O", 0.9696, 0.8559, 0.6503], ["Ti", 0.8582, 0.9239, 0.6059], ["O", 0.968, 0.5557, 0.5769], ["O", 0.7509, 0.7432, 0.9755], ["O", 0.4477, 0.6731, 0.9749], ["Ta", 0.1312, 0.0361, 0.8014], ["O", 0.2723, 0.0313, 0.6071], ["Ti", 0.7612, 0.1589, 0.8461], ["Ti", 0.1149, 0.1325, 0.6053], ["O", 0.0444, 0.3558, 0.8675], ["O", 0.7854, 0.3253, 0.8152], ["Ti", 0.9028, 0.684, 0.8494], ["O", 0.4464, 0.1497, 0.4732], ["O", 0.9235, 0.846, 0.8131], ["O", 0.5094, 0.4052, 0.6545], ["Ti", 0.0731, 0.5149, 0.905], ["O", 0.4473, 0.7771, 0.5851], ["O", 0.0002, 0.3712, 0.7377], ["O", 0.638, 0.5355, 0.5811], ["O", 0.6134, 0.2807, 0.9556], ["O", 0.294, 0.5406, 0.5774], ["O", 0.3575, 0.9324, 0.9747], ["O", 0.5539, 0.8547, 0.4724], ["O", 0.3197, 0.3722, 0.7243], ["Ti", 0.5182, 0.3448, 0.9008], ["O", 0.9535, 0.1531, 0.9762], ["O", 0.3157, 0.4358, 0.4743], ["O", 0.6887, 0.0134, 0.8115], ["O", 0.2177, 0.8551, 0.81], ["O", 0.1421, 0.0697, 0.8666], ["Ti", 0.7428, 0.8524, 0.7934], ["Ti", 0.5745, 0.5756, 0.8198], ["O", 0.724, 0.0163, 0.6345], ["O", 0.8232, 0.3561, 0.641], ["O", 0.6063, 0.4847, 0.8738], ["Ti", 0.9603, 0.3591, 0.8046], ["O", 0.0866, 0.9517, 0.7382], ["O", 0.9818, 0.662, 0.4738], ["O", 0.7127, 0.6644, 0.6538], ["Ti", 0.334, 0.336, 0.8019], ["Ti", 0.5172, 0.3592, 0.7167], ["O", 0.7286, 0.8771, 0.7265], ["O", 0.7154, 0.7206, 0.8446], ["O", 0.7456, 0.2495, 0.4733], ["O", 0.9204, 0.5519, 0.8093], ["O", 0.2604, 0.7544, 0.473], ["O", 0.237, 0.7944, 0.663], ["O", 0.0541, 0.1723, 0.6618], ["O", 0.6055, 0.1951, 0.8729], ["Ti", 0.0709, 0.188, 0.9074], ["O", 0.4998, 0.582, 0.5016], ["O", 0.3605, 0.3318, 0.8617], ["O", 0.1885, 0.6615, 0.7421], ["O", 0.1423, 0.5887, 0.9714], ["O", 0.8525, 0.9516, 0.4726], ["Ta", 0.0787, 0.8004, 0.7013], ["O", 0.421, 0.4373, 0.9484], ["Ti", 0.6545, 0.028, 0.693], ["O", 0.2225, 0.1397, 0.9511], ["O", 0.8074, 0.1452, 0.7111], ["O", 0.55, 0.1837, 0.7155], ["O", 0.973, 0.0425, 0.5772], ["Ti", 0.678, 0.4734, 0.6447], ["O", 0.6404, 0.6792, 0.7682]]}, "structure_after_r2scan": {"lattice_angstrom": [[8.708, 4.354, 0.0], [-4.354, 8.708, 0.0], [0.0, 0.0, 29.134]], "sites_fractional": [["Si", 0.0025, 0.0015, 0.4469], ["Si", 0.2996, 0.1006, 0.4467], ["Si", 0.1833, 0.3951, 0.4453], ["Si", 0.4655, 0.4995, 0.4528], ["Si", 0.4084, 0.8029, 0.4465], ["Si", 0.7047, 0.9018, 0.4471], ["Si", 0.597, 0.201, 0.4476], ["Si", 0.8937, 0.2995, 0.4467], ["Si", 0.8346, 0.607, 0.4486], ["Si", 0.121, 0.707, 0.4453], ["C", 0.2458, 0.2484, 0.4102], ["C", 0.3525, 0.9513, 0.4107], ["C", 0.4493, 0.6485, 0.4115], ["C", 0.5452, 0.3568, 0.4145], ["C", 0.6505, 0.0513, 0.411], ["C", 0.7564, 0.7478, 0.4128], ["C", 0.8522, 0.4531, 0.4109], ["C", 0.9487, 0.1503, 0.4108], ["C", 0.0551, 0.8525, 0.4103], ["C", 0.1501, 0.551, 0.4094], ["Si", 0.0982, 0.1988, 0.373], ["Si", 0.203, 0.9018, 0.373], ["Si", 0.3012, 0.5998, 0.3728], ["Si", 0.3985, 0.3013, 0.3743], ["Si", 0.5014, 0.0007, 0.3735], ["Si", 0.6023, 0.697, 0.3748], ["Si", 0.6975, 0.4038, 0.3751], ["Si", 0.7997, 0.1003, 0.3735], ["Si", 0.9033, 0.8006, 0.3735], ["Si", 0.0005, 0.5008, 0.3725], ["C", 0.15, 0.05, 0.3363], ["C", 0.45, 0.15, 0.3363], ["C", 0.35, 0.45, 0.3363], ["C", 0.65, 0.55, 0.3363], ["C", 0.55, 0.85, 0.3363], ["C", 0.85, 0.95, 0.3363], ["C", 0.75, 0.25, 0.3363], ["C", 0.05, 0.35, 0.3363], ["C", 0.95, 0.65, 0.3363], ["C", 0.25, 0.75, 0.3363], ["Si", 0.0, 0.0, 0.2989], ["Si", 0.3, 0.1, 0.2989], ["Si", 0.2, 0.4, 0.2989], ["Si", 0.5, 0.5, 0.2989], ["Si", 0.4, 0.8, 0.2989], ["Si", 0.7, 0.9, 0.2989], ["Si", 0.6, 0.2, 0.2989], ["Si", 0.9, 0.3, 0.2989], ["Si", 0.8, 0.6, 0.2989], ["Si", 0.1, 0.7, 0.2989], ["C", 0.25, 0.25, 0.2615], ["C", 0.35, 0.95, 0.2615], ["C", 0.45, 0.65, 0.2615], ["C", 0.55, 0.35, 0.2615], ["C", 0.65, 0.05, 0.2615], ["C", 0.75, 0.75, 0.2615], ["C", 0.85, 0.45, 0.2615], ["C", 0.95, 0.15, 0.2615], ["C", 0.05, 0.85, 0.2615], ["C", 0.15, 0.55, 0.2615], ["Si", 0.1, 0.2, 0.2242], ["Si", 0.2, 0.9, 0.2242], ["Si", 0.3, 0.6, 0.2242], ["Si", 0.4, 0.3, 0.2242], ["Si", 0.5, 1.0, 0.2242], ["Si", 0.6, 0.7, 0.2242], ["Si", 0.7, 0.4, 0.2242], ["Si", 0.8, 0.1, 0.2242], ["Si", 0.9, 0.8, 0.2242], ["Si", 1.0, 0.5, 0.2242], ["C", 0.15, 0.05, 0.1868], ["C", 0.45, 0.15, 0.1868], ["C", 0.35, 0.45, 0.1868], ["C", 0.65, 0.55, 0.1868], ["C", 0.55, 0.85, 0.1868], ["C", 0.85, 0.95, 0.1868], ["C", 0.75, 0.25, 0.1868], ["C", 0.05, 0.35, 0.1868], ["C", 0.95, 0.65, 0.1868], ["C", 0.25, 0.75, 0.1868], ["Si", 0.0, 0.0, 0.1495], ["Si", 0.3, 0.1, 0.1495], ["Si", 0.2, 0.4, 0.1495], ["Si", 0.5, 0.5, 0.1495], ["Si", 0.4, 0.8, 0.1495], ["Si", 0.7, 0.9, 0.1495], ["Si", 0.6, 0.2, 0.1495], ["Si", 0.9, 0.3, 0.1495], ["Si", 0.8, 0.6, 0.1495], ["Si", 0.1, 0.7, 0.1495], ["C", 0.25, 0.25, 0.1121], ["C", 0.35, 0.95, 0.1121], ["C", 0.45, 0.65, 0.1121], ["C", 0.55, 0.35, 0.1121], ["C", 0.65, 0.05, 0.1121], ["C", 0.75, 0.75, 0.1121], ["C", 0.85, 0.45, 0.1121], ["C", 0.95, 0.15, 0.1121], ["C", 0.05, 0.85, 0.1121], ["C", 0.15, 0.55, 0.1121], ["Si", 0.1025, 0.2024, 0.0741], ["Si", 0.1992, 0.9031, 0.0763], ["Si", 0.298, 0.5998, 0.0748], ["Si", 0.3994, 0.2995, 0.0713], ["Si", 0.501, 0.0004, 0.0746], ["Si", 0.6002, 0.6944, 0.075], ["Si", 0.6966, 0.3959, 0.0733], ["Si", 0.8009, 0.0975, 0.0756], ["Si", 0.9001, 0.7994, 0.0758], ["Si", 0.9998, 0.5014, 0.0751], ["C", 0.1522, 0.0506, 0.038], ["C", 0.4509, 0.1477, 0.0326], ["C", 0.343, 0.4522, 0.033], ["C", 0.6432, 0.5433, 0.0343], ["C", 0.5537, 0.8463, 0.0408], ["C", 0.8516, 0.9469, 0.0389], ["C", 0.75, 0.2427, 0.0384], ["C", 0.0502, 0.3544, 0.0364], ["C", 0.9491, 0.6513, 0.038], ["C", 0.2474, 0.7539, 0.0403], ["Si", 0.9987, 0.0052, 0.0031], ["Si", 0.3013, 0.0748, 0.9972], ["Si", 0.1831, 0.4272, 0.9969], ["Si", 0.4836, 0.5187, 0.9936], ["Si", 0.402, 0.8014, 0.0065], ["Si", 0.7046, 0.8834, 0.0035], ["Si", 0.6171, 0.1702, 0.9976], ["Si", 0.8964, 0.2993, 0.0024], ["Si", 0.7999, 0.5946, 0.0013], ["Si", 0.0952, 0.7211, 0.0037], ["Ti", 0.5475, 0.6004, 0.561], ["O", 0.2643, 0.4523, 0.7907], ["O", 0.9723, 0.1276, 0.8864], ["O", 0.2065, 0.492, 0.6581], ["O", 0.1663, 0.365, 0.9448], ["Ti", 0.8938, 0.6135, 0.5461], ["O", 0.7805, 0.4684, 0.7102], ["O", 0.0197, 0.6815, 0.7146], ["Ti", 0.3027, 0.6711, 0.8066], ["Ti", 0.4562, 0.885, 0.6265], ["O", 0.8861, 0.788, 0.5611], ["O", 0.0975, 0.1685, 0.7884], ["Ti", 0.0046, 0.2678, 0.683], ["O", 0.0476, 0.8613, 0.9755], ["O", 0.5932, 0.4151, 0.7818], ["O", 0.1843, 0.6438, 0.8577], ["O", 0.0394, 0.3496, 0.4729], ["O", 0.7763, 0.5622, 0.4974], ["O", 0.1514, 0.0507, 0.4725], ["O", 0.2234, 0.3007, 0.5767], ["Ti", 0.2497, 0.4748, 0.7198], ["O", 0.6584, 0.0188, 0.975], ["O", 0.8527, 0.4478, 0.9766], ["O", 0.4759, 0.6388, 0.824], ["Ti", 0.2142, 0.4755, 0.5953], ["Ti", 0.8336, 0.6621, 0.7134], ["O", 0.3887, 0.1556, 0.7819], ["O", 0.9668, 0.582, 0.9004], ["O", 0.575, 0.9471, 0.6674], ["O", 0.0624, 0.8603, 0.646], ["Ti", 0.9468, 0.9221, 0.6021], ["O", 0.059, 0.5512, 0.5675], ["O", 0.7531, 0.7414, 0.9757], ["O", 0.4456, 0.6736, 0.9757], ["Ta", 0.2417, 0.0429, 0.7954], ["O", 0.3568, 0.0246, 0.6015], ["Ti", 0.8233, 0.1549, 0.8465], ["Ti", 0.2014, 0.1294, 0.6007], ["O", 0.1161, 0.3596, 0.8622], ["O", 0.8716, 0.3007, 0.8098], ["Ti", 0.9709, 0.6743, 0.8421], ["O", 0.4478, 0.15, 0.4729], ["O", 0.9877, 0.8363, 0.8071], ["O", 0.6032, 0.4009, 0.6513], ["Ti", 0.1307, 0.5153, 0.9025], ["O", 0.5352, 0.7735, 0.5806], ["O", 0.0823, 0.3767, 0.7314], ["O", 0.7317, 0.5407, 0.5795], ["O", 0.6294, 0.2709, 0.9556], ["O", 0.3873, 0.5358, 0.5823], ["O", 0.3595, 0.9308, 0.976], ["O", 0.5558, 0.8524, 0.4722], ["O", 0.4087, 0.3799, 0.7209], ["Ti", 0.5719, 0.353, 0.9001], ["O", 0.9495, 0.1519, 0.9777], ["O", 0.3185, 0.4402, 0.4743], ["O", 0.7535, 0.013, 0.8114], ["O", 0.2991, 0.8528, 0.808], ["O", 0.2364, 0.0808, 0.8594], ["Ti", 0.8078, 0.8518, 0.791], ["Ti", 0.6497, 0.5766, 0.8186], ["O", 0.8122, 0.0118, 0.6307], ["O", 0.9167, 0.3625, 0.6369], ["O", 0.6735, 0.4863, 0.8726], ["Ti", 0.0429, 0.3531, 0.7983], ["O", 0.1878, 0.9518, 0.7339], ["O", 0.985, 0.6622, 0.4757], ["O", 0.7916, 0.6678, 0.6544], ["Ti", 0.4192, 0.3403, 0.7976], ["Ti", 0.6077, 0.3582, 0.7135], ["O", 0.8069, 0.8786, 0.7246], ["O", 0.782, 0.7195, 0.842], ["O", 0.7468, 0.2503, 0.4727], ["O", 0.9803, 0.5448, 0.8012], ["O", 0.2625, 0.754, 0.4732], ["O", 0.3284, 0.7873, 0.659], ["O", 0.1469, 0.1708, 0.6577], ["O", 0.6759, 0.2064, 0.874], ["Ti", 0.1421, 0.19, 0.8991], ["O", 0.5266, 0.5631, 0.4999], ["O", 0.4265, 0.3304, 0.8584], ["O", 0.2739, 0.6613, 0.7393], ["O", 0.1479, 0.5882, 0.9722], ["O", 0.8536, 0.9516, 0.4725], ["Ta", 0.1697, 0.8014, 0.6971], ["O", 0.4648, 0.4488, 0.9438], ["Ti", 0.7417, 0.0262, 0.6892], ["O", 0.2387, 0.1352, 0.9509], ["O", 0.8963, 0.1446, 0.7053], ["O", 0.6396, 0.1827, 0.7128], ["O", 0.056, 0.0443, 0.573], ["Ti", 0.7688, 0.4772, 0.6416], ["O", 0.7134, 0.6788, 0.7648]]}, "definitions": "The barrier for holes is the channel's valence edge less the insulator's, and that for electrons is the insulator's conduction edge less the channel's. By our own rule, the glass's valence edge passes over one filled level for every 20 anions, which in oxides usually puts it 0.2 to 0.7 eV under the highest, and with nitrogen can put it further. Its conduction edge passes over up to as many empty levels that are spread over fewer than ten atoms.", "run_times": ["r²SCAN and HSE06 on the channel's crystal in our DFT code (8 atoms): 9 s on 16 vCPUs (AMD EPYC).", "melt, quench and vibrations of the glass with PET-MAD, 6 runs (107 atoms): 2,342 to 2,543 s each on 4 vCPUs (AMD EPYC).", "r²SCAN relaxation of the glass in our DFT code, 6 runs (107 atoms): 296 to 766 s each on 16 vCPUs (AMD EPYC).", "levels of the glass in our DFT code, once with HSE06 and twice with dielectric-dependent PBE0, 6 runs (107 atoms): 340 to 568 s each on 16 vCPUs (AMD EPYC, Intel Xeon).", "melt and quench of the insulator on the channel with PET-MAD, 10 runs (223 atoms): 997 to 1,566 s each on 16 vCPUs (AMD EPYC).", "r²SCAN relaxation of the stack in our DFT code, 10 runs (223 atoms): 103 to 245 s each on 16 vCPUs (AMD EPYC, Intel Xeon)."]}